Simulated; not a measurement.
{"formula": "CsNiUSe3", "space_group": "Cmcm", "property": "electric field gradients and quadrupole couplings", "method": {"name": "r²SCAN+rVV10", "program": "our DFT code", "known_error": "In our tests on 74 crystals, none a known magnet or with a U, 83 quadrupole couplings lay typically 10% from the measured ones, but small ones can be far off, and in four salts with nearly degenerate d orbitals Fe's Mössbauer splittings were mostly 1.6 to 3 times too large."}, "notes": ["The gradients are for atoms at rest. Vzz is the tensor's principal value of largest size. A coupling is the size of eQVzz/h, for the isotope's tabulated quadrupole moment Q (Stone, IAEA, INDC(NDS)-0833, 2021). A site's number counts its element's sites in the structure's order.", "Spin–orbit coupling is left out, which can move the gradients at and beside U. In our tests it moved some heavy elements' by next to nothing, and Bi's in Bi₂Se₃ by over half.", "The gradient at Ni is less sure than the known error says. In our repeats of gradients over 0.3 × 10²¹ V/m² that passed our other checks, our DFT code's and VASP's sizes differed by over a quarter at 17 of 48 sites of Ni and 12 of 44 of Ir, against 4% of all others.", "The gradients are those of the magnetic state, whose order, uneven filling of the orbitals or slight distortion can give a site a gradient or an asymmetry that the structure's symmetry forbids. Where it makes a site's atoms differ, the largest is given. An NQR line leaves out the hyperfine field of that order, which would split it.", "The remaining notes are on the crystal's structure and ground state.", "A partly filled 5f shell has several states in r²SCAN, and a calculation can end in one that is up to 0.1 eV per atom above the lowest, with another gap and another ranking of the magnetic orders.", "The ground state's moments on uranium are the spins alone, without the orbital moments that spin–orbit coupling brings. The real moments on uranium, and their order, may be quite different, or they may vanish.", "r²SCAN puts the filled 5f levels of uranium too high and the empty ones too low, which can close a gap, and then makes its magnetic order unreliable.", "Without a U, r²SCAN+rVV10 can turn an insulating sulfide or selenide with moments into a metal, as r²SCAN did GaV₄S₈ in our tests, though most such metals had no gap in HSE06 either.", "r²SCAN+rVV10 can give a metal moments that are too large, or that the real one lacks, and can choose the wrong order."], "caution": "Some of these results are doubtful; see the notes after them.", "structure": {"cell": {"a": 4.025, "b": 15.772, "c": 10.656}, "sites": [["Cs", "4c", 0, 0.2609, 0.25], ["Ni", "4c", 0, 0.5336, 0.25], ["U", "4a", 0, 0, 0], ["Se", "4c", 0, 0.9484, 0.25], ["Se", "8f", 0, 0.3812, 0.5632]], "relaxed_in": "r²SCAN+rVV10", "starting_structure": "a guess, made by putting other elements into another crystal's structure, and relaxing or resizing it with learned potentials"}, "values": {"sites": {"Cs": {"Vzz_1e21_V_per_m2": 7.0, "asymmetry": 0.68, "Vzz_axis": "along a", "isotope": "133Cs", "quadrupole_coupling_size_MHz": 0.581, "highest_NQR_line_MHz": 0.118}, "Ni": {"Vzz_1e21_V_per_m2": -6.05, "asymmetry": 0.7, "isotope": "61Ni", "quadrupole_coupling_size_MHz": 23.7, "highest_NQR_line_MHz": 12.8}, "U": {"Vzz_1e21_V_per_m2": null}, "Se1": {"Vzz_1e21_V_per_m2": -12.3, "asymmetry": 0.77}, "Se2": {"Vzz_1e21_V_per_m2": 11.2, "asymmetry": 0.07}}}, "ground_state": {"method": "r²SCAN+rVV10", "program": "our DFT code", "energy_above_hull_meV_per_atom": 0, "magnetic_order": "ferrimagnetic", "kind_of_order_is_decided_in_this_method": false}, "notes_on_the_results": {"notes": ["In 10²¹ V/m², Vzz comes out as +8.55 (asymmetry 0.40) at U. That isn't given as a value, since the f shell may be partly filled, and this calculation can't be relied on for which of its orbitals are filled.", "At Ni, Se1 and Se2, a coarser mesh of k-points may change the gradient by up to a quarter, or by 0.04 × 10²¹ V/m² where it is small.", "The remaining notes are on the crystal's structure and ground state.", "The magnetic order is undecided, since the lowest states are too close to rank with confidence."]}, "run_times": {"this_property": ["Our DFT code, r²SCAN+rVV10 single point with electric field gradients, 2 runs (12 atoms, spin-polarised): 2.5 min (640 k-points) and 3.0 min (288 k-points) on 16 vCPUs."]}}